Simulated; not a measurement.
{"subject": "Diffusion of one Co adatom on Ni(111) under 3% of biaxial compression", "series": ["Adatoms on Ni(111) under 3% of biaxial compression, in which the adatom changes", "Co adatoms on Ni(111), under strain, in which the biaxial strain changes"], "substrate": "The cell has Ni₆₄ and one adatom, in 9.75 × 9.75 Å at 60°, and is 22.0 Å high. It was cut from the fcc crystal (a = 3.554 Å in RPBE), with close-packed rows along x, and its lowest 32 atoms are held. In RPBE the slab's moments of over 0.3 μB are all parallel. The clean slab was relaxed in each semilocal method, also from one random shake, which found nothing lower by over 0.02 eV. No other reconstruction was tried, whatever the real face does.", "method": {"RPBE": "Plane-wave PAW in the DFT code, with a cutoff of 420 eV (the middle of a smooth one), 3 × 3 k-points centred on Γ, Gaussian smearing of 0.15 eV extrapolated to zero, and a dipole correction. Spin is collinear, with a free moment. Each site and saddle is converged to 0.03 eV/Å on DFT's own forces, and each saddle's DFT curvature along its path is negative or nearly zero, unless a doubt says otherwise. Forces had an SCF tolerance of 1e-6 eV an atom, which is looser than the default. Each energy had the default, and the program's search for lower electronic states. In a magnetic slab that search keeps the order of the slab's moments.", "r²SCAN+rVV10": "Converged in the same way at its own lattice constant (-2.5%), with a cutoff of 510 eV. Its points began at RPBE's, and it had no search of its own for other sites or paths.", "search": "The learned potential PET-OMat-S v1.0.0, corrected to this case's 12 RPBE points, proposed the structures. From 6 unlike places it found 2 sites and traced 1 path between sites, and 4 exchanges with one surface atom, of which DFT followed the lowest if it came within about 0.6 eV of the hops. Every energy here is DFT's, but which sites a saddle joins, and the stability of each point in other directions, rest on that corrected potential. An exchange that DFT didn't follow can still end far below the adatom's lowest site.", "left_out": "The energies have no zero-point or thermal part, and no spin–orbit coupling. The cell is neutral, and the surface has no defects but those named."}, "known_errors": ["No measurement on a strained, capped, alloyed or partly covered metal was compared. Against 87 measured barriers on flat faces, mostly of metals, r²SCAN+rVV10's median error is 26% (0.08 eV), more often too high than too low, which misses our mark of 20%. Between cases that share an adatom or a substrate and differ by over 0.1 eV, it has the right order in 169 of 186 pairs, with a mean error of 47% of the mean difference. The measurements have errors too, and those of different laboratories sometimes differ severalfold. On the 67 that all three have, the median errors are 25% in r²SCAN+rVV10, 26% in PBEsol and 19% in RPBE.", "Against 26 measured adsorption energies of metal atoms, nearly all on metals, r²SCAN+rVV10's median error is 26% (0.53 eV; always guessing the measured median gives 15%), and it binds too strongly in 21. That misses our mark of 10%.", "A harder search from other starts, begun on another potential, was made for 24 random cases of this sort. It changed none of 31 barriers by over 0.03 eV, and 2 more had a value in only one of the searches. Rearranged structures are only met by chance, and it met one over 0.1 eV below the usual search's lowest in 1 of those cases. In one its lowest site was 1.6 eV (20%) higher.", "In 15 random cases on flat metals, two more layers with a finer k-mesh and more vacuum changed barriers by a mean of 0.01 eV (2% of their mean size) and at most 0.03 eV, and adsorption energies by a mean of 0.04 eV (1% or less of their mean size) and at most 0.14 eV. In 1 case the larger cell gave no barrier. In one more the two cells' lowest sites were unlike structures, 2.8 eV apart.", "In 11 random cases on flat metals, a wider cell changed barriers by a mean of 0.01 eV (3% of their mean size) and at most 0.07 eV, and adsorption energies by a mean of 0.04 eV (1% of their mean size) and at most 0.11 eV. In one more the two cells' lowest sites were unlike structures, 1.1 eV apart."], "meanings": "An adsorption energy is from the clean slab and the free atom, and is negative where the atom binds. A barrier for hopping is the highest saddle on the lowest route that was found from the adatom's lowest site to a copy of it, less that site's energy. A structure counts as rearranged, and not as a site, if an atom of the slab has left its place, or if the adatom lies over 2 Å below where it would touch the slab from above (by covalent radii).", "energies_eV": {"barrier for hopping, in the easiest direction": {"RPBE": 0.075, "r²SCAN+rVV10": 0.055}, "adsorption energy": {"RPBE": -3.073, "r²SCAN+rVV10": -3.615}}, "rates_per_second": {"about": "At 25, 100, 250 and 400 °C, for crossing one copy of that saddle from the site that its barrier counts from, by transition-state theory with no tunnelling or recrossing. Every method takes RPBE's prefactors, which treat the adatom alone, on a held slab, as a quantum harmonic oscillator. The prefactors haven't been checked against measurements, and an error of 0.1 eV in a barrier changes a rate 49-fold at 25 °C and 5.6-fold at 400 °C.", "hopping, in the easiest direction": {"prefactor": "2.3e12, 2.3e12, 2.3e12, 2.3e12 (from vibrations of 2.9, 2.9 and 6.1 THz at the site, and 3.7 and 5.9 THz across the saddle)", "RPBE": "1.2e11, 2.2e11, 4.4e11, 6.3e11", "r²SCAN+rVV10": "2.7e11, 4.2e11, 6.8e11, 8.9e11"}}, "routes_in_RPBE": {"barrier for hopping, in the easiest direction": "Routes of this height span the whole plane. On the corrected potential one of them has 2 moves, of 1.4 and 1.4 Å, and advances by (-1.2, 2.1) Å."}, "sites_and_saddles_in_RPBE": {"lowest site": {"place": "an hcp hollow (above an atom of the second layer)", "nearest_neighbours_A": "1 Ni at 2.29, 2 Ni at 2.30", "height_over_the_clean_slab's_outermost_atom_A": 1.8, "most_displaced_atom_of_the_slab": "Ni, by 0.04 Å", "adatom's_Bader_charge_e": 0.23, "adatom's_Hirshfeld_moment_muB_along_the_top_layer's": 2.21, "change_in_the_work_function_eV": -0.64, "atoms_around_the_adatom_A": "Co 0.00 0.00 0.00; Ni -1.25 0.72 -1.78; Ni 1.25 0.72 -1.78; Ni 0.00 -1.45 -1.78; Ni 0.00 2.81 -1.77; Ni -2.44 -1.41 -1.77; Ni 2.44 -1.41 -1.77; Ni 0.00 0.00 -3.88; Ni -2.44 2.82 -1.80; Ni -3.66 0.70 -1.80; Ni 2.44 2.82 -1.80; Ni -1.22 -3.53 -1.80; Ni 3.67 0.70 -1.80; Ni 1.22 -3.53 -1.80"}, "saddle of the hop": {"energy_over_the_lowest_site_eV": 0.075, "place": "a bridge", "nearest_neighbours_A": "2 Ni at 2.24, 1 Ni at 2.60", "height_over_the_clean_slab's_outermost_atom_A": 1.79, "most_displaced_atom_of_the_slab": "Ni, by 0.12 Å", "adatom's_Bader_charge_e": 0.23, "adatom's_Hirshfeld_moment_muB_along_the_top_layer's": 2.23, "change_in_the_work_function_eV": -0.63, "adatom's_rough_share_of_the_motion_along_the_path": 0.89, "atoms_around_the_adatom_A": "Co 0.00 0.00 0.00; Ni -1.28 -0.09 -1.84; Ni 1.29 -0.09 -1.84; Ni 0.00 1.99 -1.67; Ni 0.00 -2.16 -1.67; Ni -2.45 2.04 -1.78; Ni 2.45 2.04 -1.78; Ni -2.45 -2.20 -1.78; Ni 2.45 -2.20 -1.78; Ni 0.00 -0.80 -3.88; Ni -3.67 -0.09 -1.80; Ni 3.67 -0.09 -1.80"}, "other site 1": {"energy_over_the_lowest_site_eV": 0.008, "place": "an fcc hollow (above no atom of the second layer)", "nearest_neighbours_A": "3 Ni at 2.29", "height_over_the_clean_slab's_outermost_atom_A": 1.81, "most_displaced_atom_of_the_slab": "Ni, by 0.04 Å", "adatom's_Bader_charge_e": 0.23, "adatom's_Hirshfeld_moment_muB_along_the_top_layer's": 2.21, "change_in_the_work_function_eV": -0.64, "atoms_around_the_adatom_A": "Co 0.00 0.00 0.00; Ni -1.25 -0.72 -1.78; Ni 0.00 1.44 -1.78; Ni 1.25 -0.72 -1.78; Ni 0.00 -2.82 -1.78; Ni -2.44 1.41 -1.78; Ni 2.44 1.41 -1.78; Ni 0.00 -1.41 -3.87; Ni -1.22 0.70 -3.87; Ni 1.22 0.70 -3.87; Ni -3.66 -0.70 -1.81; Ni -2.44 -2.82 -1.81; Ni 2.45 -2.82 -1.81; Ni -1.22 3.53 -1.81; Ni 1.22 3.53 -1.81; Ni 3.67 -0.70 -1.81"}}, "clean_surface": {"work_function_eV": {"RPBE": 4.99, "r²SCAN+rVV10": 5.09}, "top_layer's_d_band_centre_from_the_Fermi_level_eV": {"RPBE": {"Ni": -1.49}}, "largest_Hirshfeld_moment_of_an_atom_muB": {"RPBE": 0.68, "r²SCAN+rVV10": 0.79}}, "free_atom": {"moment_muB": {"RPBE": 3.0, "r²SCAN+rVV10": 3.0}}, "run_times": ["r²SCAN+rVV10 relaxation of a bulk metal in the DFT code (1 atoms): 9 s on 8 vCPUs (AMD EPYC).", "r²SCAN+rVV10 relaxation of a clean slab (64 atoms): 324 s on 16 vCPUs (AMD EPYC).", "RPBE relaxation of a bulk metal in the DFT code (1 atoms): 8 s on 8 vCPUs (AMD EPYC).", "RPBE relaxation of a clean slab, 2 runs (64 atoms): 49 to 892 s each on 16 vCPUs (Intel Xeon 6975P-C).", "search for sites and paths on the learned potential PET-OMat-S v1.0.0 (65 atoms): 58 s on 8 vCPUs (Intel Xeon).", "RPBE single points that steer the search in the DFT code, 3 runs (65 atoms): 13 to 18 s each on one H100.", "search for sites and paths on the learned potential PET-OMat-S v1.0.0, corrected to the DFT points so far, 2 runs (65 atoms): 91 to 105 s each on 8 vCPUs (Intel Xeon).", "RPBE points that settle a minimum, and its search for lower states, in the DFT code, 2 runs (65 atoms): 35 to 36 s each on one H100.", "RPBE points that settle a saddle, and its search for lower states, in the DFT code (65 atoms): 57 s on one H100.", "RPBE single point of a clean slab, with the search for lower states, in the DFT code (64 atoms): 245 s on 16 vCPUs (AMD EPYC 9755).", "RPBE states of a free atom in the DFT code (1 atoms): 30 s on 8 vCPUs (AMD EPYC).", "RPBE single points for the adatom's vibrations in the DFT code, 2 runs (65 atoms): 29 to 40 s each on one H100.", "r²SCAN+rVV10 single point of a clean slab, with the search for lower states, in the DFT code (64 atoms): 583 s on 16 vCPUs (AMD EPYC 9755).", "r²SCAN+rVV10 states of a free atom in the DFT code (1 atoms): 152 s on 8 vCPUs (AMD EPYC).", "r²SCAN+rVV10 points that settle a minimum, and its search for lower states, in the DFT code, 2 runs (65 atoms): 44 to 45 s each on one H100.", "r²SCAN+rVV10 points that settle a saddle, and its search for lower states, in the DFT code (65 atoms): 63 s on one H100."]}